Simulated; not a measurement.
{"formula": "La2MnPt3As4", "space_group": "P-4m2", "property": "magnetic moments under pressure", "method": {"name": "r²SCAN, from cells of slightly less and more volume with the shape and atoms relaxed, at 0 K", "program": "dft", "known_error": "In our tests of r²SCAN on three strongly magnetic metals, the net moment's fall with pressure was within 12% of the measured one in two of them, but three times too small in YFe₂, and in 29 crystals whose d ln m/d ln V was 1 or more, another meta-GGA found no magnetic order in half, and typically differed by a factor of two in the rest."}, "notes": ["The values leave out spin–orbit coupling.", "The remaining notes are on the crystal's structure and ground state.", "r²SCAN can give a metal moments that are too large, or that the real one lacks, and can choose the wrong order."], "caution": "Some of these results are doubtful; see the notes after them.", "values": {"log_moment_slope_with_log_volume": 0.5, "hydrostatic_bulk_modulus_GPa": 117}, "structure": {"cell": {"a": 4.437, "c": 10.091}, "sites": [["La", "2g", 0, 0.5, 0.2563], ["Mn", "1a", 0, 0, 0], ["Pt", "1b", 0.5, 0.5, 0], ["Pt", "2g", 0, 0.5, 0.6173], ["As", "1c", 0.5, 0.5, 0.5], ["As", "1d", 0, 0, 0.5], ["As", "2g", 0, 0.5, 0.8671]], "relaxed_in": "r²SCAN", "starting_structure": "a calculated one from the Alexandria database"}, "ground_state": {"method": "r²SCAN", "program": "dft", "energy_above_hull_meV_per_atom": 128, "magnetic_order": "antiferromagnetic", "kind_of_order_is_decided_in_this_method": false}, "notes_on_the_results": {"notes": ["With 2% less and more volume (steps of 0.02 in ln V), and the shape and atoms relaxed, in the same magnetic order, the pressure changes by +2.46 and −2.23 GPa, which is a bulk modulus of 117 GPa. Each 1% of volume changes a by 0.35% and c by 0.31%.", "The integral of the spin density's size, which is 0.45 μB per atom, changes by −1.04% when squeezed and by +0.97% when stretched, so d ln m/d ln V is 0.50.", "Its elastic constants didn't settle whether the structure is mechanically stable, and these results are for it with its symmetry kept.", "The remaining notes are on the crystal's structure and ground state.", "The magnetic order is undecided, since the lowest states are too close to rank with confidence."]}, "run_times": {"this_property": ["r²SCAN relaxation in a fixed cell, 7 runs (20 atoms, 243 k-points, spin-polarised): from 42 s (2 steps) to 2.4 min (3 steps) on 16 vCPUs, summing to 11 min."]}}